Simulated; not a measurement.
{"formula": "SrMgV(PO4)2", "space_group": "P-1", "property": "effective masses", "method": {"name": "r²SCAN+U without spin–orbit coupling or phonons, as the bare bands' conductivity masses, averaged over each edge's carriers at 300 K", "program": "The DFT code and BoltzTraP2 26.3.1"}, "notes": ["A carrier's mass is the harmonic mean over directions.", "The distance to the next band is the least at one k-point, among the states within 0.1 eV of the edge.", "The moments are held in their order, which a real crystal may have lost at 300 K. Another order, even of nearly the same energy, can halve or double a heavy mass.", "Values are capped at 50 mₑ. A heavier mass is only rough, and the interpolation's noise can make it far too light.", "These masses can depend strongly on the U, and with the same U two codes differed by a quarter in one of our tests. Real carriers in such a crystal may hop as small polarons, which are left out.", "The remaining notes are on the crystal's structure and ground state.", "In our tests on oxides, the gap in r²SCAN with a U missed measured ones by 0.5 eV on average, and was about as often too wide as too narrow.", "r²SCAN+U can choose the wrong magnetic order, or give one to a crystal that really has none."], "caution": "Some of these results are doubtful; see the notes after them.", "structure": {"cell": {"a": 5.507, "b": 6.86, "c": 9.312, "alpha": 111.23, "beta": 101.26, "gamma": 97.72}, "sites": [["Sr", "2i", 0.2585, 0.2999, 0.053], ["Mg", "2i", 0.0037, 0.1062, 0.3403], ["V", "2i", 0.3591, 0.6426, 0.4393], ["P", "2i", 0.1556, 0.4753, 0.6992], ["P", "2i", 0.385, 0.9236, 0.237], ["O", "2i", 0.0023, 0.2491, 0.5732], ["O", "2i", 0.0395, 0.3778, 0.3007], ["O", "2i", 0.1644, 0.9527, 0.1205], ["O", "2i", 0.2532, 0.4892, 0.8664], ["O", "2i", 0.3326, 0.6955, 0.2299], ["O", "2i", 0.3547, 0.0237, 0.7946], ["O", "2i", 0.3691, 0.0845, 0.4011], ["O", "2i", 0.3791, 0.5518, 0.6394]], "relaxed_in": "r²SCAN+U (U = 1 eV on V)", "starting_structure": "a calculated one from the Materials Project"}, "values": {"electron_mass_mₑ": 0.51, "electron_masses_by_direction_mₑ": {"at 23° from a": 0.46, "at 6° from [111]": 0.53, "at 11° from [01−1]": 0.54}, "electron_density_of_states_mass_mₑ": 0.5, "effective_density_of_conduction_states_at_300_K_per_cm3": 8.9e+18, "distance_to_the_next_conduction_band_of_its_spin_eV": 0.74, "hole_mass_mₑ": "over 50", "hole_masses_by_direction_mₑ": {"at 5° from b": "over 50", "at 7° from the normal to the ab plane": "over 50", "at 7° from a": "over 50"}, "hole_density_of_states_mass_mₑ": 31, "effective_density_of_valence_states_at_300_K_per_cm3": 4.4e+21, "distance_to_the_next_valence_band_of_its_spin_eV": 0.0}, "ground_state": {"method": "r²SCAN+U", "program": "dft", "energy_above_hull_meV_per_atom": 18, "magnetic_order": "antiferromagnetic"}, "notes_on_the_results": {"notes": ["Holes: 350 mₑ at 5° from b, 1400 at 7° from the normal to the ab plane and 2000 at 7° from a, with a harmonic mean of 740. Their density-of-states mass, with all bands and valleys, is 31.3 mₑ. At the edge's own wavevector, the next band of its spin lies 0.01 eV lower. Among the states within 0.1 eV of the edge, that vertical distance falls to zero.", "The magnetic cell is twice as large as the crystal's primitive cell. That folds the bands, so the next band can be the same one, brought from another wavevector."], "on_the_method": {"known_error": "We have no test on magnets or on bands as narrow as its holes', whose masses depend strongly on the functional and the U, and whose real carriers often hop as small polarons."}}, "run_times": {"this_property": ["r²SCAN+U single point with band energies, 5 runs (52 atoms, 72 k-points, spin-polarised): from 1.7 min (bands at 50 k-points) to 5.6 min (bands at 320 k-points) on 16 vCPUs (AMD EPYC), summing to 18 min.", "BoltzTraP2, band interpolation and Boltzmann transport (52 atoms, 14 bands, 353 irreducible k-points): 6 s on 4 vCPUs (Intel Xeon).", "Together these used 4.7 vCPU-hours."]}}